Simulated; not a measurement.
{"formula": "BaLu2S4", "space_group": "Pnma", "property": "effective masses", "method": {"name": "r²SCAN without spin–orbit coupling or phonons, as the bare bands' conductivity masses, averaged over each edge's carriers at 300 K", "program": "The DFT code and BoltzTraP2 26.3.1", "known_error": "In our tests against HSE06 with spin–orbit coupling, r²SCAN's mean masses were 8% off for the electrons of 12 semiconductors and 13% off for the holes of nine, which were mostly too light."}, "notes": ["A carrier's mass is the harmonic mean over directions.", "The distance to the next band is the least at one k-point, among the states within 0.1 eV of the edge.", "The remaining notes are on the crystal's structure and ground state.", "The gap in r²SCAN is typically 20 to 30% too narrow, by our tests."], "values": {"electron_mass_mₑ": 0.47, "electron_masses_by_direction_mₑ": {"along b": 0.27, "along c": 0.61, "along a": 0.99}, "electron_density_of_states_mass_mₑ": 0.54, "effective_density_of_conduction_states_at_300_K_per_cm3": 9.9e+18, "conduction_bottom_at": "Γ", "distance_to_the_next_conduction_band_eV": 0.34, "hole_mass_mₑ": 0.9, "hole_masses_by_direction_mₑ": {"along a": 0.43, "along c": 1.7, "along b": 2.2}, "hole_density_of_states_mass_mₑ": 1.3, "effective_density_of_valence_states_at_300_K_per_cm3": 3.7e+19, "valence_top_at": "Γ", "distance_to_the_next_valence_band_eV": 0.03}, "structure": {"cell": {"a": 12.17, "b": 3.959, "c": 14.304}, "sites": [["Ba", "4c", 0.241, 0.25, 0.1631], ["Lu", "4c", 0.064, 0.25, 0.3914], ["Lu", "4c", 0.0794, 0.25, 0.8994], ["S", "4c", 0.0819, 0.25, 0.5756], ["S", "4c", 0.2941, 0.25, 0.8426], ["S", "4c", 0.3787, 0.25, 0.5235], ["S", "4c", 0.4757, 0.25, 0.2833]], "relaxed_in": "r²SCAN", "starting_structure": "a measured one from the Crystallography Open Database"}, "ground_state": {"method": "r²SCAN", "program": "dft", "energy_above_hull_meV_per_atom": 0, "magnetic_order": "none"}, "run_times": {"this_property": ["r²SCAN single point with band energies, 6 runs (28 atoms, 12 k-points): from 19 s (bands at 28 k-points) to 2.6 min (bands at 320 k-points) on 16 vCPUs (AMD EPYC), summing to 8.6 min.", "BoltzTraP2, band interpolation and Boltzmann transport (28 atoms, 9 bands, 409 irreducible k-points): 11 s on 4 vCPUs (AMD EPYC).", "Together these used 2.3 vCPU-hours."]}}